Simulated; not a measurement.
{"step": "Al(CH3)2Cl* → Al(CH3)Cl* + CH3*", "covered_by": "(EtCp)*, 5 in the cell, or 3.0 a nm²", "abbreviations": {"EtCp": "ethylcyclopentadienyl, C7H9"}, "face": "NiAl(110)", "about": "Part of a network of reactions for the thermal atomic layer deposition of NiAl on itself. The slab was cut from the crystal at rev-vdW-DF2's lattice (a = 2.881 Å), and is 6.2 Å thick, with its lowest 50% of atoms held and Al and Ni outermost. In rev-vdW-DF2 it had the lowest surface energy of 8 endings of 5 low-index faces that aren't polar, each in its smallest cell, at chemical potentials midway between those of the film's equilibria with its two neighbouring solids. In rev-vdW-DF2's tests of this slab with Cl, CO and an adatom, a finer k-mesh than the energies' moved an energy of adsorption by up to 0.02 eV (1.2%), a wider cell (where the site was the same) by 0.01 eV (1.1%), and more held layers by 0.04 eV (2.9%), where the percentages are of those energies' mean size.", "method": "Plane-wave PAW DFT in our DFT code. rev-vdW-DF2 made the structures and vibrations, from starts that learned potentials proposed, and r²SCAN+rVV10, optB88-vdW and RPBE are single points on those structures. optB88-vdW is close kin to rev-vdW-DF2, so their agreement shows little. RPBE has no dispersion, so it binds large fragments too weakly, to the slab and to each other. A star marks what is adsorbed. Energies are electronic, with no zero-point energy unless they say so. PET-MAD ran with D3 dispersion. The slab is Al56Ni56, with its lowest 56 atoms held, in a cell of 1.64 nm² by 27.5 Å, with a dipole correction. Its k-mesh is 2×2 shifted for structures and 3×3 for energies, which are extrapolated from a Gaussian smearing of 0.2 eV. Each energy had a search for lower electronic states. rev-vdW-DF2's also tested for a magnet, and the other methods have spin only where it found one. In a bond or a structure the slab's atoms are marked (s) and the layer's (l), and z is from the slab's highest atom under the layer alone. Atoms count as bonded within 1.22 times the sum of their covalent radii plus 0.1 Å, and hollows of different stacking aren't told apart. Wavenumbers are with the slab held still, so by the reduced mass the stretch of a bond to one of its atoms is too low, by up to about half where that atom is much the lighter. The layer is held still too, so the stretch of a heavy atom's bond to one of its light atoms can be several times too low. The layer's copies are spectators, and whatever the equation names is added to them. Every structure has that same count, which stay whole on the slab but are arranged anew, and its energy is taken against the layer alone, as its own search arranged it, which needn't be the lowest way. What is added can squeeze the spectators into the rest of a small cell, which can cost more than on a wide face at this coverage. Only a metal atom that is added, bare or in a complex, may bond to spectators, and not if one of its ligands is their like. Any other bond to one counts as another species, and so as another step. Whether such a layer would form, or last at a process's temperature, isn't tested here. Each reactant and product is at its lowest found, in a cell of its own with the whole layer. But Al(CH3)2Cl* was sought by landing the free molecule, so a lower form may lie behind a barrier. A path may pass through such a form, and the values still count from the given one.", "the_layer_alone_in_rev-vdW-DF2": {"copies_by_their_bonds": {"C to 1 Al; C to 1 Al and 1 Ni; C to 1 Ni (×3)": 1, "C to 1 Al; C to 1 Ni": 1, "C to 1 Al": 1, "C to 1 Al; C to 1 Al and 1 Ni (×2); C to 1 Ni (×2)": 1, "C to 1 Al (×2); C to 1 Ni": 1}}, "search": "The learned potential PET-MAD began 18 scans and 40 guesses with the bonds half made, tried tops in 80 further arrangements of the spectators, and refined the lowest. DFT tried 3 of its lowest paths, and a lower one may exist. Moves between sites, of the spectators too, are taken to be faster than the step.", "known_errors": ["Against 15 barriers of small molecules on Ru, Rh, Ir and NiAl, derived from measurements (three are those of functionals that match molecular beams, one of them RPBE), the mean absolute error was 0.41 eV (46% of the mean size) in rev-vdW-DF2, 0.50 (55%) in r²SCAN+rVV10, 0.35 (39%) in optB88-vdW and 0.16 (18%) in RPBE. On average rev-vdW-DF2 put the 7 from the gas 0.56 eV (77%) too low, the 5 splittings on the surface 0.29 eV (31%) too low and the 3 recombinations 0.28 eV (22%) too high. In rev-vdW-DF2, 29 differences between them of over 0.2 eV (0.87 on average) were 58% off, and 86% had the right sign. So rev-vdW-DF2 missed our pass mark (0.2 eV and 25%, with differences under 50% off and 85% right in sign). RPBE met it. Trends between faces are barely tested. No measured case had a halogen, a precursor or a large ligand, or was on Mo or a silicide.", "In all 26 whole reactions that were checked against tabulated enthalpies (of metal halides, carbonyls and RuO₄), all four methods put the way from the gaseous precursor to the film too far uphill, by a mean 1.6 to 1.9 eV a molecule (47% to 57% of the mean size). Their spread doesn't show this error, and how it's shared among the steps is unknown.", "That check is of clean faces. Among spectators only two values were checked, water's binding among O on Ru and CO's barrier to burning among O on Rh (with 0.44 of a layer, against the measured 0.5), and the mean absolute error was 0.18 eV (20% of the mean size) in rev-vdW-DF2, 0.33 (37%) in r²SCAN+rVV10, 0.18 (21%) in optB88-vdW and 0.27 (30%) in RPBE. These are too few for a pass.", "A lower arrangement may exist. A fragment that is no step's reactant has seldom had such a start.", "Of 161 random states and tops on covered faces, a search twice as long from another seed found one lower by over 0.1 eV for 29 (18%), by 1.12 eV at most, and only a higher one for 25. It found one for 1 of the 2 that had none.", "In 14 random cases with no spin in the narrower cells, VASP's r²SCAN+rVV10 gave the saddles' heights over their two ends within 0.008 eV of this program's on average (1.0% of their mean size), and 0.04 eV at worst."], "outcome": "The top is a saddle that was converged on DFT's forces, with a negative curvature along its mode. DFT relaxations from its two sides gave the structures before and after it. Those could stop at 0.05 eV/Å, so either may be a shelf and no true minimum.", "top_above_the_reactants_eV": {"covered": {"rev-vdW-DF2": 1.59, "r²SCAN+rVV10": 1.72, "optB88-vdW": 1.6, "RPBE": 1.38, "range": "0.34 eV, 22% of their mean size (0.13 eV without RPBE)"}, "clean": {"rev-vdW-DF2": 0.27, "r²SCAN+rVV10": 0.26, "optB88-vdW": 0.29, "RPBE": 0.32}}, "top_above_the_free_molecule_eV": {"covered": {"rev-vdW-DF2": 0.6, "r²SCAN+rVV10": 0.47, "optB88-vdW": 0.55, "RPBE": 1.68, "range": "1.21 eV, 147% of their mean size (0.13 eV without RPBE)", "signs": "agree"}, "clean": {"rev-vdW-DF2": -0.89, "r²SCAN+rVV10": -1.02, "optB88-vdW": -0.92, "RPBE": 0.06}}, "rise_of_the_top_from_the_clean_face_eV": {"rev-vdW-DF2": 1.49, "r²SCAN+rVV10": 1.49, "optB88-vdW": 1.47, "RPBE": 1.62, "range": "0.15 eV, 10% of their mean size (0.02 eV without RPBE)", "signs": "agree"}, "entrance": "PET-MAD pressed the molecule through the layer onto the slab and lifted it off in several ways, and DFT relaxed only the highest point of the lowest one or two, with the height of its centre held and springs that keep its bonds from stretching far, which can raise it. A point whose layer then moved by over 0.8 Å is passed over, so the easiest way in may be lower. It lay 7.5 Å from the slab, and at 0.60 eV against the free molecule in rev-vdW-DF2. It was still 1.5 Å above the layer there, so that energy probably comes from bending the molecule or rearranging the layer, which weren't told apart. It may be a real cost of getting ready to bind, or may be the search's. The layer moved by up to 0.5 Å in that relaxation, so a point further in may lie higher.", "rates": {"about": "By transition-state theory, at kT/h over the highest in free energy of the top and the two sides, with no tunnelling, diffusion or count of equivalent paths. Where two fragments meet, a constant is per site, and is to be multiplied by both coverages. The adsorbate's atoms vibrate harmonically on a rigid slab, with imaginary modes and those under 50 cm⁻¹ raised to that, which understates the entropy of what is loosely bound. They leave out the layer's own vibrations and the entropy of its arrangements. The products apart have no energy here, so no rise to them is counted.", "°C": [200, 300, 400], "forward": {"rev-vdW-DF2_zero_point_change_to_the_top_eV": -0.03, "rev-vdW-DF2_prefactor_over_the_top_at_300_°C_per_s": "5.4e+11", "log10_rate_constant_per_s": {"rev-vdW-DF2": [-4.9, -2.0, 0.1], "r²SCAN+rVV10": [-6.3, -3.1, -0.9], "optB88-vdW": [-5.0, -2.1, 0.0], "RPBE": [-2.7, -0.2, 1.6], "range": [3.6, 2.9, 2.5], "range_without_RPBE": [1.4, 1.1, 1.0]}}, "from_the_gas": {"about": "Of an ideal gas that is trapped at every collision, and then either leaves or takes this step, on 15 sites a nm². It assumes a free way to where the path begins, which may be a ready hole in the layer, so the real chance may be orders of magnitude lower.", "collisions_per_site_and_s_at_10_Pa": [8400.0, 7600.0, 7000.0], "log10_chance_per_collision_if_the_way_in_is_free": {"rev-vdW-DF2": [-12.9, -11.7, -10.8], "r²SCAN+rVV10": [-11.5, -10.5, -9.8], "optB88-vdW": [-12.4, -11.3, -10.4], "RPBE": [-24.5, -21.2, -18.9], "range": [13.0, 10.7, 9.1], "range_without_RPBE": [1.4, 1.2, 1.0]}}}, "in_rev-vdW-DF2": {"apart": {"Al(CH3)2Cl*": "it lies clear of the slab; Al to a spectator's C", "CH3*": "C to 1 Al and 1 Ni"}, "along_the_path": {"before": {"eV_against_the_top_on_the_structures_mesh": -0.43, "parting_Al1–C2_Å": 2.0, "bonded": "Al to 1 Al and 1 Ni; Cl to 1 Ni"}, "top": {"eV_against_the_top_on_the_structures_mesh": 0.0, "parting_Al1–C2_Å": 2.8, "bonded": "Al to 1 Al and 1 Ni; C to 1 Al; Cl to 1 Ni"}, "after": {"eV_against_the_top_on_the_structures_mesh": -0.03, "parting_Al1–C2_Å": 3.19, "bonded": "Al to 2 Al and 1 Ni; C to 1 Al and 1 Ni"}}, "at_the_top": {"bonds_to_the_slab_Å": {"Al1–Ni(s)": [2.3], "Al1–Al(s)": [2.88], "C2–Al(s)": [2.1], "Cl10–Ni(s)": [2.56]}, "own_bonds_Å": {"Al1–C6": 1.98, "Al1–Cl10": 2.23}, "bader_charge_e": -0.17, "bader_charges_e": {"Al1": 2.0, "C2": -0.68, "C6": -0.7, "Cl10": -0.77}, "work_function_eV": {"the_layer_alone": 3.74, "with_it": 3.92}, "wavenumbers_cm-1": "76i 77 86 98 122 145 149 189 221 257 270 375 395 586 605 614 663 677 1182 1211 1331 1361 1391 1398 2700 2887 2928 2989 3006 3017", "to_the_nearest_spectators_Å": ["H4–H(l) 2.36", "Cl10–H(l) 2.51", "Al1–H(l) 2.60"], "structure_Å": "Al1 0.00 0.00 1.84; C2 -1.31 2.46 1.69; H3 -1.48 1.67 2.44; H4 -2.35 2.89 1.59; H5 -0.72 3.26 2.17; C6 -0.65 -0.46 3.65; H7 0.03 0.02 4.38; H8 -0.66 -1.54 3.86; H9 -1.67 -0.10 3.84; Cl10 1.79 1.26 2.29; Al(s) -0.43 2.02 -0.16; Ni(s) -0.34 -0.50 -0.38; Ni(s) 1.95 1.17 -0.26; H(l) -3.37 3.73 3.54; H(l) 2.10 3.75 2.29; H(l) 0.66 -2.45 2.40"}}, "notes": ["Al(CH3)2Cl* is bound differently on the clean face (Al to 1 Al and 1 Ni; Cl to 1 Al), so the two faces' values are of unlike states.", "Some of the clean face's values are from a cell of another width.", "In RPBE the reactant lies above the free molecule at this structure, so barriers and rates from that state mean little there."], "doubts": ["Some of these results are doubtful; see the notes after them."], "notes_on_the_results": {"doubts": ["On PET-MAD 6 of 56 starts of Al(CH3)2Cl* broke up, so it may split where it reaches the slab, as most of those starts put it in a ready hole in the layer. Its state is only the lowest that stayed whole."]}, "run_times": ["a search for a fragment's layers with the learned potential PET-MAD (256 atoms): 5,318 s on 16 vCPUs (AMD EPYC).", "anneals by molecular dynamics, and relaxations with a learned potential, and not DFT (192 atoms): 163 s on one shared H100.", "relaxations with a learned potential, and not DFT (192 atoms): 3 s on one shared H100.", "rev-vdW-DF2 relaxation of a slab in our DFT code, 4 runs (192 atoms): 376 to 688 s each on 16 vCPUs (AMD EPYC).", "rev-vdW-DF2 single point on a slab in our DFT code, with a search for lower electronic states, 3 runs (192 atoms): 77 to 660 s each on 16 vCPUs (AMD EPYC).", "a search for a fragment's poses with the learned potential PET-MAD (122 atoms): 1,490 s on 16 vCPUs (Intel Xeon).", "a search for a step's saddles with the learned potential PET-MAD, 2 runs (122 to 202 atoms): 750 to 4,002 s each on 16 vCPUs (AMD EPYC).", "a search for a fragment's poses among spectators with the learned potential PET-MAD (202 atoms): 4,894 s on 16 vCPUs (Intel Xeon).", "rev-vdW-DF2 search for a saddle and its ends in our DFT code, with the learned potential PET-MAD choosing the steps (202 atoms): 3,997 s on 16 vCPUs (Intel Xeon).", "r²SCAN+rVV10 single point on a slab in our DFT code, with a search for lower electronic states (192 atoms): 382 s on 16 vCPUs (AMD EPYC).", "optB88-vdW single point on a slab in our DFT code, with a search for lower electronic states (192 atoms): 108 s on 16 vCPUs (AMD EPYC).", "RPBE single point on a slab in our DFT code, with a search for lower electronic states (192 atoms): 93 s on 16 vCPUs (AMD EPYC).", "rev-vdW-DF2 single point on a slab in our DFT code, with a search for lower electronic states (202 atoms): 268 s on 32 vCPUs (AMD EPYC).", "r²SCAN+rVV10 single point on a slab in our DFT code, with a search for lower electronic states (202 atoms): 444 s on 32 vCPUs (Intel Xeon).", "optB88-vdW single point on a slab in our DFT code, with a search for lower electronic states (202 atoms): 55 s on 32 vCPUs (AMD EPYC).", "RPBE single point on a slab in our DFT code, with a search for lower electronic states (202 atoms): 72 s on 32 vCPUs (AMD EPYC).", "rev-vdW-DF2 force constants of an adsorbate by finite differences in our DFT code, 2 runs (202 atoms): 919 to 1,119 s each on 16 vCPUs (AMD EPYC)."]}